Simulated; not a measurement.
{"material": "amorphous Ga₁O₁.₂₉N₀.₁₄ on 4H-SiC", "family": "amorphous insulators on GaN and silicon carbide", "design": {"channel": "4H-SiC", "host": "Ga", "guest": null, "share": 0.3, "nitrogen": 0.1}, "what": "band alignment of amorphous Ga₁O₁.₂₉N₀.₁₄ on 4H-SiC(0001)", "method": "The line-up is the mean of 10 stacks in r²SCAN, and the insulator's edges are the median of 6 vibrating cells in dielectric-dependent PBE0. All were quenched with the learned potential PET-MAD. The channel's edges are HSE06's, with spin–orbit coupling. The code is our DFT code, but for the channel's lattice and spin–orbit shift and the permittivity, which are VASP's. The interfaces are abrupt, with no interlayer. A stack has a gap if r²SCAN gives it over 0.3 eV at its one k-point. The others are averaged in, and the barriers are unsound if they are the majority. The optical permittivity is from r²SCAN in VASP.", "check_against_measurements": {"summary": "Barriers for holes were compared with 18 photoemission values from three groups, mostly of simple oxides on GaN. A change of insulator within one group's values was 0.63 eV off, against 1.03 eV for predicting no change, but among the metal oxides alone it was hardly better than predicting no change. Barriers for electrons failed the same check (1.6 eV off, no better than no change), and oxynitrides, the interface's own dipole and the other properties are unchecked.", "properties": {"barrier for holes": {"bar": "missed, with an error in a change of 0.63 eV, where 0.5 was allowed and predicting no change gives 1.03", "least_change_taken_as_resolved": "0.65 eV"}}, "failed": {"barrier for electrons": "an error in a change of 1.63 eV, against a bar of 0.50 and 1.60 for predicting no change"}}, "known_limit": "Against 12 measured cases on GaN and SiC, ten of this method's conduction edges were within about 0.8 eV, as often high as low. MgO's was about 3 eV too low, and that of an oxide of Al and Ti 1.5 eV too high. So a change in the barrier for electrons between insulators was no better than predicting none.", "caveats": ["By our own rule, a cell is partly crystallised if its cations' strongest Bragg peak is over half a perfect crystal's. Glassy ones have 0.15 to 0.4 of it, and some lie between.", "The hybrid's gaps of these glasses can miss those of real films by about 2 eV either way. Silica's is 9.9 eV against a measured 8.9 (Afanas'ev and Stesmans, 2000), and MgO's barriers on GaN are 2.3 eV for holes and 0.1 for electrons, against a measured 1.2 and 2.8 (Supardan and colleagues, 2019)."], "percent_of_stacks_with_a_gap": 100.0, "channel_gap_ev": 3.137, "values": {"electron_barrier_ev": -1.031, "hole_barrier_ev": 2.182, "insulator_gap_ev": 4.289, "density_g_cm3": 5.039, "optical_permittivity": 3.616}, "standard_errors_of_sampling": {"electron_barrier_ev": 0.092, "hole_barrier_ev": 0.11, "insulator_gap_ev": 0.096, "density_g_cm3": 0.043, "optical_permittivity": 0.036}, "partly_crystallised_but_counted_with_the_rest": {"stacks": "0 of 10", "cells_of_the_glass": "0 of 6"}, "definitions": "The barrier for holes is the channel's valence edge less the insulator's, and that for electrons is the insulator's conduction edge less the channel's. By our own rule, the glass's valence edge passes over one filled level for every 20 anions, which in oxides usually puts it 0.2 to 0.7 eV under the highest, and with nitrogen can put it further. Its conduction edge passes over up to as many empty levels that are spread over fewer than ten atoms.", "run_times": ["r²SCAN and HSE06 on the channel's crystal in our DFT code (8 atoms): 8 s on 16 vCPUs (Intel Xeon).", "melt, quench and vibrations of the glass with PET-MAD, 6 runs (124 atoms): 2,705 to 3,780 s each on 4 vCPUs (AMD EPYC).", "r²SCAN relaxation of the glass in our DFT code, 6 runs (124 atoms): 162 to 2,187 s each on 16 vCPUs (AMD EPYC, Intel Xeon).", "levels of the glass in our DFT code, once with HSE06 and twice with dielectric-dependent PBE0, 6 runs (124 atoms): 413 to 1,172 s each on 16 vCPUs (AMD EPYC, Intel Xeon).", "melt and quench of the insulator on the channel with PET-MAD, 10 runs (296 atoms): 1,343 to 1,649 s each on 16 vCPUs (AMD EPYC).", "r²SCAN relaxation of the stack in our DFT code, 10 runs (392 atoms): 170 to 544 s each on 16 vCPUs (Intel Xeon)."]}